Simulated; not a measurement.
{"formula": "CsErZnSe3", "space_group": "Cmcm", "property": "relaxed structure and ground state", "method": {"name": "r²SCAN", "program": "our DFT code", "in_general": "The crystal is relaxed with density functional theory in our DFT code, a plane-wave PAW code, using r²SCAN, a meta-GGA functional, with spin. DFT starts from a learned potential's guess (PET-MAD or PET-OMat) where that lies near the starting structure, and from the starting structure too where the guess goes far. A few collinear magnetic orders are tried wherever a moment survives, and the relaxation keeps the starting symmetry unless such an order lowers it. All this is at 0 K, for perfectly ordered crystals, without zero-point energy, spin–orbit coupling, a Hubbard U or long-range dispersion forces.", "caveats": ["Holding 4f in the core leaves false steps in formation energy. Beyond La's own error against measurement, our sesquioxides in plain r²SCAN are bound too weakly by 0.4 eV for each Pr, 0.25 for Nd and 0.1 for Sm, and too strongly by up to 0.1 for Tb to Er and 0.2 for Tm.", "The steps are smaller in alloys. The energy above competing phases mostly cancels these steps. A frozen 4f shell overstates the lanthanides' contraction. In our r²SCAN tests against measured cells, insulators' volumes were typically 2% too large with Pr or Nd and 1 to 2% too small with Dy to Tm, against 0.5% too large with Y, La or Lu.", "Our PAW files hold the 4f electrons of Er in the core, as those of a trivalent ion, so its 4f moments and levels are left out unless a method treats that shell by name."]}, "notes": ["Er is calculated as trivalent, with its 4f electrons held in the core, so their moment and levels are left out. Its PAW file is pslibrary's, regenerated by Quantum ESPRESSO 7.5's atomic code with an added f projector that was set by agreement with VASP.", "Holding 4f in the core leaves false steps in formation energy. Beyond La's own error against measurement, our sesquioxides in plain r²SCAN are bound too weakly by 0.4 eV for each Pr, 0.25 for Nd and 0.1 for Sm, and too strongly by up to 0.1 for Tb to Er and 0.2 for Tm. Gd's and Lu's, with 4f in the valence, are 0.15 and 0.2 too weak on that scale. The steps are smaller in alloys. The energy above competing phases mostly cancels these steps. A frozen 4f shell overstates the lanthanides' contraction. In our r²SCAN tests against measured cells, insulators' volumes were typically 2% too large with Pr or Nd and 1 to 2% too small with Dy to Tm, against 0.5% too large with Y, La or Lu."], "structure": {"cell": {"a": 4.122, "b": 16.078, "c": 10.87}, "sites": [["Cs", "4c", 0, 0.2578, 0.25], ["Er", "4a", 0, 0, 0], ["Zn", "4c", 0, 0.5391, 0.25], ["Se", "4c", 0, 0.9462, 0.25], ["Se", "8f", 0, 0.3844, 0.5578]], "relaxed_in": "r²SCAN", "starting_structure": "a measured one from the Crystallography Open Database", "before_relaxation": {"space_group": "Cmcm", "cell": {"a": 4.117, "b": 15.816, "c": 10.857}, "sites": [["Cs", "4c", 0, 0.2589, 0.25], ["Er", "4a", 0, 0, 0], ["Zn", "4c", 0, 0.5405, 0.25], ["Se", "4c", 0, 0.9456, 0.25], ["Se", "8f", 0, 0.3819, 0.5566]]}}, "values": {"volume_Å3_per_atom": 30.02, "density_g_per_cm3": 5.55, "band_gap_eV": 2.66, "least_direct_gap_eV": 2.68, "magnetic_order_without_4f_moments": "none"}, "measured": ["Measured at 153 K: a = 4.117 Å, b = 15.816 Å and c = 10.857 Å (Mitchell et al., Inorganic Chemistry, 2002; COD 4317674). The relaxed volume is 1.9% larger. In the measured cell, the relaxed fractional coordinates put every atom within 0.05 Å of its measured place."], "notes_on_the_results": {"notes": ["Relaxed CsErZnSe₃: space group Cmcm, 12 atoms in the primitive cell, 30.02 Å³ per atom, 5.55 g/cm³", "Neighbours: Cs has 8 Se (2 at 3.66, 4 at 3.72 and 2 at 3.92 Å). Er has 6 Se at 2.85 Å [ErSe₆ octahedron]. Zn has 4 Se (2 at 2.43 and 2 at 2.54 Å) [ZnSe₄ tetrahedron, angles 107 to 119°]. Se1 has 2 Zn at 2.54 Å (108° apart), 2 Er at 2.85 Å and 2 Cs at 3.66 Å. Se2 has 1 Zn at 2.43 Å, 2 Er at 2.85 Å and 3 Cs (2 at 3.72 and 1 at 3.92 Å). The shortest Er–Zn distance is 3.47 Å.", "Formation energy: −1.663 eV per atom, from bcc Cs (space group Im-3m), hcp Er (space group P6_3/mmc; taken without spin, though weak 5d moments would lower it by about 20 meV per atom), hcp Zn (space group P6_3/mmc) and trigonal Se (space group P3_121).", "Magnetism: no moments survive from a start with parallel spins. Er's 4f moment is left out, since its 4f electrons are held in the core.", "Band gap (r²SCAN): 2.66 eV, indirect, from Γ to the zone-boundary point k = (0, 1, 0). The least direct gap is 2.68 eV, at Γ. Here k is in the reciprocal axes of the conventional cell."]}, "run_times": {"this_calculation": ["The learned potential PET-OMat, first guess at the structure, which DFT may not use (12 atoms): 10 s on 4 vCPUs (AMD EPYC).", "Our DFT code, r²SCAN single point, 2 runs (12 atoms): 24 s (120 k-points) and 40 s (48 k-points, spin-polarised) on 4 vCPUs (Intel Xeon).", "Our DFT code, r²SCAN relaxation (12 atoms, 48 k-points, 5 steps): 34 s on 4 vCPUs (Intel Xeon).", "Our DFT code, r²SCAN single point with band energies (12 atoms, 48 k-points, bands at 49 k-points): 6 s on 16 vCPUs (AMD EPYC).", "Our DFT code, r²SCAN single point with band energies (12 atoms, 48 k-points, bands at 8 k-points): 21 s on 4 vCPUs (Intel Xeon).", "Together these used 10 vCPU-minutes."]}}